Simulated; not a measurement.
{"formula": "MnPS", "space_group": "Pmn2_1", "property": "magnetic ordering temperature, exchange couplings and magnons", "method": {"name": "r²SCAN linear response, with a classical Monte Carlo", "program": "The DFT code and UppASD 6.0.2"}, "notes": ["These values belong to the calculated collinear order, which may well not be the real one, and another order would have others.", "The spins are turned slightly, with all the electrons free to relax, and the energy is mapped on E = −Σ J e·e over pairs of unit vectors, so a positive J favours parallel spins.", "The model leaves out anisotropy, which can hold a collinear order against a small gain.", "The Curie–Weiss temperature is much rougher than an ordering temperature, and can have the wrong sign where couplings compete.", "A coupling's neighbours are the number of such pairs that an atom of its first site has, on average.", "The remaining notes are on the crystal's structure and ground state.", "r²SCAN can give a metal moments that are too large, or that the real one lacks, and can choose the wrong order.", "r²SCAN's large moments on Mn made several metals' volumes over 5% too large in our tests."], "caution": "Some of these results are doubtful; see the notes after them.", "structure": {"cell": {"a": 3.598, "b": 4.841, "c": 5.994}, "sites": [["Mn", "2a", 0, 0.2552, 0], ["P", "2a", 0, 0.4274, 0.3893], ["S", "2a", 0, 0.0785, 0.6069]], "relaxed_in": "r²SCAN", "starting_structure": "a calculated one from the Alexandria database"}, "values": {"neel_temperature_K": null, "mean_field_temperature_K": null, "curie_weiss_temperature_K": 170, "model_keeps_the_order": false, "magnon_bandwidth_meV": null, "mean_spins_with_what_they_induce_μB": {"Mn": 3.75}, "chief_couplings": [{"pair": "Mn–Mn", "distance_Å": 3.6, "neighbours": 2, "spins": "parallel", "J_meV": 18.3}, {"pair": "Mn–Mn", "distance_Å": 4.22, "neighbours": 4, "spins": "parallel", "J_meV": 11.3}, {"pair": "Mn–Mn", "distance_Å": 4.28, "neighbours": 4, "spins": "opposed", "J_meV": 3.8}, {"pair": "Mn–Mn", "distance_Å": 5.99, "neighbours": 2, "spins": "parallel", "J_meV": -5.0}, {"pair": "Mn–Mn", "distance_Å": 6.03, "neighbours": 4, "spins": "opposed", "J_meV": -2.3}, {"pair": "Mn–Mn", "distance_Å": 7.2, "neighbours": 2, "spins": "parallel", "J_meV": 6.0}, {"pair": "Mn–Mn", "distance_Å": 8.01, "neighbours": 4, "spins": "opposed", "J_meV": -4.5}]}, "ground_state": {"method": "r²SCAN", "program": "dft", "energy_above_hull_meV_per_atom": 210, "magnetic_order": "antiferromagnetic", "kind_of_order_is_decided_in_this_method": false}, "notes_on_the_results": {"notes": ["With all its spins parallel, the crystal lies 3.5 meV per spin above this order in r²SCAN, which is far less than in the model. So its spins don't follow the model, and none of these values can be relied on.", "In this calculation it is a metal. The moment on P (0.16 μB) counts as induced, and not as a spin. Induced moments are by Hirshfeld's partitioning.", "All of one atom's couplings add up to: Mn +96.6 meV. In such a sum each counts as positive where it favours this order. The model fades them out between 12 and 24 Å, and each sum is of the faded ones, though the chief couplings are given whole. In the model, parallel spins lie 26 meV per spin above this order, with the structure held.", "Cooled in UppASD, the model ends in a spiral or canted state, 16 meV per spin below this order. That gain is 24.8% of the cooled state's energy. In that state the Mn–Mn pairs at 4.28 Å that are opposed in this order have a mean cosine of +0.75, and the Mn–Mn pairs at 9.68 Å that are parallel in this order have a mean cosine of −1.00.", "In a classical Monte Carlo (UppASD) the cooled state orders at 388 K, against 497 K in mean field. Since that state isn't the collinear order that was calculated, neither of its temperatures is given as a value. Couplings from small turns may not hold so far from the calculated order, so they suggest only that turning some spins would lower it.", "The response is on a k-mesh of 490 points, with a smearing of 0.1 eV.", "A metal's distant couplings converge slowly. In our test on 142 metals of up to 16 atoms, by the force theorem, a k-mesh 1.5 times as fine, with the couplings faded out by 36 Å, changed the mean-field temperature by a median 1%. It changed those stiffnesses and magnon speeds that we would give as values by a median 3%, and one in ten by over 14%, and it reversed the order's stability against small turns in 9 of the metals.", "The remaining notes are on the crystal's structure and ground state.", "The crystal's relaxation moved far from the starting structure.", "The magnetic order is undecided, since the lowest states are too close to rank with confidence."]}, "run_times": {"this_property": ["r²SCAN single point (12 atoms, 72 k-points, spin-polarised, light settings): 11 s on 4 vCPUs (AMD EPYC).", "r²SCAN single point with exchange couplings (12 atoms, 490 k-points, spin-polarised): 17 min on 16 vCPUs (Intel Xeon).", "UppASD, classical Heisenberg Monte Carlo temperature scan with the model's ground state (4 spins and 2,248 couplings per cell, supercells of some thousands of spins): 5.2 min on 4 vCPUs (AMD EPYC).", "Together these used 4.9 vCPU-hours."]}}